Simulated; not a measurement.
{"formula": "Sr6NiZn", "space_group": "Amm2", "property": "vacancy", "of": {"defect": "Zn vacancy", "charge": 0}, "method": {"name": "r²SCAN supercell, relaxed in a fixed cell", "program": "dft", "known_error": "In 25 pure metals the vacancy's energy was 0.3 eV from the measured one on average and up to 1.1 eV off; no alloy or metallic compound was checked, and of magnetic compounds only two oxides, whose O vacancies were 0.3 and 0.9 eV too high."}, "caution": "The crystal's structure or ground state is in some doubt; see the notes after the results.", "values": {"formation_energy_with_its_atom_put_in_its_element_eV": null, "element_as": null, "change_of_net_moment_muB": null}, "structure": {"cell": {"a": 4.259, "b": 11.62, "c": 14.557}, "sites": [["Sr", "2a", 0, 0, 0], ["Sr", "2b", 0.5, 0, 0.2443], ["Sr", "4d", 0, 0.1835, 0.7498], ["Sr", "4e", 0.5, 0.1718, 0.5023], ["Ni", "2a", 0, 0, 0.6017], ["Zn", "2b", 0.5, 0, 0.6724]], "relaxed_in": "r²SCAN", "starting_structure": "a calculated one from the Alexandria database"}, "ground_state": {"method": "r²SCAN", "program": "dft", "energy_above_hull_meV_per_atom": 68, "magnetic_order": "ferromagnetic", "kind_of_order_is_decided_in_this_method": false}, "notes_on_the_results": {"notes": ["Its energy isn't settled. Of the 37 atoms over 5.2 Å away, it moves 13 by more than the 0.5 Å that is allowed. The largest such move is Sr's 2.16 Å, so the supercell may be too small for it, or the crystal unstable. The crystal itself has a lower form, into which the defect lets it relax. With the atom put back, the supercell of 48 atoms relaxes to 37 meV per atom under the crystal, or 1.79 eV in all. There Sr has moved furthest, by 1.11 Å, and to within 0.1 Å the space group is Imm2. In a supercell of 48 atoms that repeats every 11.6 Å, the calculation gave 0.94 eV for the vacancy, against hcp Zn (space group P6_3/mmc). The vacancy is set against the supercell relaxed without it, which lies 1.79 eV under the undistorted crystal. The cell's net moment changed by −1.87 μB. A lone vacancy's energy in this crystal may be very different, so nothing here counts as a value. A learned potential (PET-OMat) gave DFT its first guess.", "The remaining notes are on the crystal's structure and ground state.", "The magnetic order is undecided, since no order with opposed spins was tried. DFT often gives a metal weak moments that the real one lacks, so this one's may not be real."]}, "run_times": {"this_property": ["The learned potential PET-OMat, relaxations of a supercell with a vacancy (47 atoms, 1 defect position): 69 s on 16 vCPUs (AMD EPYC).", "r²SCAN relaxation in a fixed cell, 3 runs (8 k-points, spin-polarised): from 6.0 min (47 atoms, 5 steps) to 23 min (48 atoms, 17 steps) on 16 vCPUs (Intel Xeon), summing to 38 min.", "r²SCAN single point, 4 runs (spin-polarised): from 2.9 min (8 atoms, 432 k-points) to 30 min (47 atoms, 72 k-points) on 16 vCPUs (Intel Xeon), summing to 58 min.", "r²SCAN single point (8 atoms, 48 k-points, spin-polarised): 74 s on 4 vCPUs (Intel Xeon).", "Together these used 26 vCPU-hours.", "Its runs, timed or not, include those on the perfect crystal, but not any shared ones behind its element's energy."]}}